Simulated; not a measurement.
{"formula": "GaSe", "space_group": "P6_3mc", "property": "relaxed structure and formation energy", "method": {"name": "r²SCAN+rVV10", "program": "dft", "known_error": "On layered crystals in our tests, it missed measured formation enthalpies by 0.08 eV per atom and volumes by 1.9% on average. Its competing phases and elements may have used one too. Put on one zero, their energies agreed within 0.13 meV per atom in nine of ten, but about one magnetic run in fifty ended in another state."}, "notes": ["A learned potential took the relaxation's first steps, and DFT finished it. No distortion of lower symmetry was looked for, except any that an order of spins or orbitals brings, so the crystal may be unstable against one.", "The hull is built from a list of measured and predicted phases of these elements, in the same method. Most of those were relaxed by a learned potential and then loosely by DFT, which in a few left the potential's cell as it was.", "A label such as Ga1 counts that element's sites, in the structure's order.", "The formation energy is relative to α-Ga and trigonal Se.", "The gap in r²SCAN+rVV10 is typically 20 to 30% too narrow, by our tests."], "structure": {"cell": {"a": 3.755, "c": 32.175}, "sites": [["Ga", "2a", 0, 0, 0], ["Ga", "2a", 0, 0, 0.0756], ["Ga", "2b", "1/3", "2/3", 0.2496], ["Ga", "2b", "1/3", "2/3", 0.3252], ["Se", "2a", 0, 0, 0.2137], ["Se", "2a", 0, 0, 0.3612], ["Se", "2b", "1/3", "2/3", 0.464], ["Se", "2b", "1/3", "2/3", 0.6116]], "relaxed_in": "r²SCAN+rVV10", "before_relaxation": {"source": "a measured one from the Crystallography Open Database", "space_group": "P6_3mc", "cell": {"a": 3.755, "c": 31.99}, "sites": [["Ga", "2a", 0, 0, 0], ["Ga", "2a", 0, 0, 0.0774], ["Ga", "2b", "1/3", "2/3", 0.2499], ["Ga", "2b", "1/3", "2/3", 0.326], ["Se", "2a", 0, 0, 0.2161], ["Se", "2a", 0, 0, 0.3654], ["Se", "2b", "1/3", "2/3", 0.4635], ["Se", "2b", "1/3", "2/3", 0.6132]]}}, "values": {"formation_energy_eV_per_atom": -0.676, "energy_above_hull_meV_per_atom": 0, "cohesive_energy_eV_per_atom": 3.54, "band_gap_eV": 1.44, "gap_is_direct": true, "least_direct_gap_eV": 1.44, "density_g_per_cm3": 5.03, "volume_Å3_per_atom": 24.55, "magnetic_order": "none", "dimensions_of_bonding": 2, "is_polar": true, "nearest_neighbours_Å": {"Ga–Ga": 2.43, "Ga–Se": 2.46}, "neighbours": {"Ga1, Ga2, Ga3 and Ga4": "1 Ga at 2.43 Å and 3 Se at 2.46 Å [GaSe₃, with angles of 100°]", "Se1, Se2, Se3 and Se4": "3 Ga at 2.46 Å"}, "lowest_mixture_of_other_formulas": [{"formula": "Ga7Se10", "space_group": "R32", "share_of_atoms": 0.85, "formation_energy_eV_per_atom": -0.69, "structure_is_by_analogy": true}, {"formula": "Ga", "share_of_atoms": 0.15}], "energy_above_that_mixture_meV_per_atom": -90}, "measured": ["Measured at an unlisted temperature: a = 3.755 Å and c = 31.990 Å (Kuhn et al., Acta Crystallographica B 31, 2841, 1975; COD 2106698). The relaxed volume is 0.6% larger. In the measured cell, the relaxed fractional coordinates put every atom within 0.10 Å of its measured place.", "Measured on GaSe (P63mc): band gap 3.5 eV (film, 1 layer, 77 K, scanning tunnelling spectroscopy).", "Measured on GaSe (P63mc): band gap 2.3 eV (film, 3 layers, 77 K, scanning tunnelling spectroscopy).", "Measured on GaSe (P63mc): band gap 3.0 eV (film, 2 layers, 77 K, scanning tunnelling spectroscopy).", "Measured on GaSe (phase not stated): density 5.03 g/cm³ (298 K).", "Measured on GaSe (hexagonal): density 5.03 g/cm³ (300 K).", "Measured on GaSe (hexagonal, layered): density 5.03 g/cm³.", "Measured on GaSe (P-6m2): formation enthalpy -159 kJ/mol, or -0.824 eV/atom (298 K).", "Measured on GaSe (P-6m2): formation enthalpy -0.824 eV/atom (298 K).", "Measured on GaSe (phase not stated): formation enthalpy -38 kcal/mol, or -0.824 eV/atom (298 K).", "Measured: volume 24.41 Å³/atom (diffraction)."], "notes_on_the_results": {"notes": ["Through its 3 Se, each Ga shares corners with 6 Ga (Ga–Se–Ga 100°).", "The strongest bonds, judged by their lengths, form layers, and the shortest contact between those is Se–Se at 3.94 Å.", "Another structure of this formula, a measured one (COD 2105478) in space group P-6m2, is level with the crystal, and has nearly the same volume.", "The relaxed crystal is itself among the listed phases, one from the Materials Project, and the Materials Project or the COD lists a sample in its space group.", "No moments survive from a start with parallel spins.", "The band gap is direct, at Γ."]}, "run_times": {"relaxation_and_ground_state": ["r²SCAN+rVV10 single point (16 atoms, 36 k-points, spin-polarised): 20 s on 4 vCPUs (AMD EPYC 9R45).", "r²SCAN+rVV10 relaxation (16 atoms, 36 k-points, 6 steps): 53 s on 4 vCPUs (Intel Xeon).", "r²SCAN+rVV10 relaxation (16 atoms, 200 k-points, 4 steps): 15 s on 16 vCPUs (AMD EPYC).", "r²SCAN+rVV10 single point with band energies, 2 runs (16 atoms, 36 k-points): 21 s (bands at 3 k-points) and 25 s (bands at 42 k-points) on 4 vCPUs.", "Together these used 12 vCPU-minutes."]}}